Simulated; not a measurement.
{"reaction": "LaCp2(NMe2) → LaCp2 + NMe2", "what": "Loss of NMe2 from bis(cyclopentadienyl)(dimethylamido)lanthanum as a radical, in the gas", "ligands": {"Cp": "cyclopentadienyl", "NMe2": "dimethylamido"}, "about": "Each species is calculated as one uncharged molecule in vacuum, in its lowest form found, whatever its form in a real solid, liquid or vapour. Molecules are chosen to fill series, and some have never been made.", "series": ["Loss of NMe2 from MCp2(NMe2) as a radical, in the gas", "Loss of X from LaCp2X as a radical, in the gas", "Loss of NMe2 from La(NMe2)Z2 as a radical, in the gas"], "method": {"program": "The DFT code, in Gaussian basis sets, with all electrons and scalar relativity (X2C).", "structures": "Shapes, conformers and spins were searched with the learned potential OrbMol-v2. The lowest few of each spin were then relaxed in PBE0-D3(BJ), which also gave the harmonic vibrations. That used x2c-TZVPPall on C and H, and the energies' basis on other atoms.", "energies": "Single points on those structures, each with a search for lower electronic states, in x2c-TZVPPall (quadruple zeta from K on) with added diffuse functions, and with no counterpoise correction. Open shells are unrestricted, and so is a singlet where that lowers it. Each species has the spin that is lowest in ωB97M-V, which is the main method. ωB97M(2) is a double hybrid. Its second-order term can fail badly for a partly filled d shell, above all in the first row.", "CCSD(T)": "On restricted Hartree–Fock orbitals, in x2c-TZVPPall, plus MP2's change on going to x2c-QZVPPall with added diffuse functions. Hf to Hg instead have cc-pwCVTZ-PP and cc-pwCVQZ-PP, with core potentials. The valence is correlated, with any shells just under it, and the rest is frozen. It isn't extrapolated to a complete basis.", "thermal_terms": "An ideal gas at 1 bar, of rigid rotors with PBE0-D3(BJ)'s unscaled harmonic vibrations. The entropy of modes under about 100 cm⁻¹ is damped by Grimme's formula. Only one conformer counts, so entropies and free energies of floppy molecules are rough. All the methods share these terms, and the spin–orbit shift.", "charges_and_bond_orders": "Intrinsic charges and spin populations come from the DFT code's own form of intrinsic atomic orbitals, and bond orders are Wiberg–Mayer indices in similar orbitals.", "spin_orbit_coupling": "Its shift is that of self-consistent two-component PBE0, in a triple-zeta basis with spin–orbit core potentials on heavy atoms. A light degenerate radical has its first-order lowering instead, and a free F, Cl or Br atom has its hydride's shift plus that lowering (an atom's from the DFT code's built-in PBE atom)."}, "check_against_measurements": "This reaction counts as unchecked, as the check had too few cases like it. On 30 measured transition metals' bond enthalpies (nearly all to F, Cl or methyl, and none of them to Zr or Hf), ωB97M-V is off by a mean of 18 kJ/mol (4.8%), and passes the marks that were set beforehand.", "check_of_the_search": "Of 139 random reactions that were searched again, with 2.5 times the effort and other random starts, 0 of 263 species and 2 of 32 saddles came out over 4 kJ/mol lower. The largest fall in a barrier was 41 kJ/mol (13%). The reaction enthalpies moved by a mean of 0.1 kJ/mol (0.04%). That leaves out 1 whose repeat hadn't ended.", "doubts": ["Some of these results are doubtful; see the notes after them."], "products_less_reactants": {"enthalpy_at_298_K_kJ_per_mol": {"ωB97M-V": 345.4, "PBE0-D3(BJ)": 321.0, "r²SCAN-D4": 314.9, "ωB97M(2)": 339.2, "CCSD(T)": 346.8}, "its_parts_kJ_per_mol": {"ωB97M-V electronic energy": 353.9, "spin–orbit shift": -0.1, "PBE0-D3(BJ) zero-point energy": -9.1, "heating to 298 K": 0.7}, "ωB97M-V_Gibbs_energy_at_1_bar_kJ_per_mol": {"298 K": 287, "500 K": 247, "700 K": 207}, "D3(BJ)_dispersion's_part_of_PBE0's_value_kJ_per_mol": 18.1}, "the_broken_bond_in_PBE0-D3(BJ)": {"ligand": "NMe2", "distances_Å": {"La–N": 2.261}, "bond_order": 0.98, "relaxed_force_constant_N_per_m": 186, "ligand's_intrinsic_charge_e": -0.32, "ligand's_Bader_charge_e": -0.64, "electronic_energy_to_part_the_unrelaxed_fragments_kJ_per_mol": 337, "their_relaxation_afterwards_kJ_per_mol": {"the rest": -6, "the ligand": -2}}, "ceilings_on_the_rate": {"method": "A rough ceiling, as no path was searched: the equilibrium constant, times the rate at which the two products would rejoin if every collision of hard spheres 5 Å across did so, and at most kT/h. A barrier to rejoining, a change of spin or the need to line up makes the real rate lower, perhaps by powers of ten. It's the forward rate alone, in the high-pressure limit, so a small molecule at a reactor's pressure can be far slower, and a surface far faster. The rates aren't checked against measurements, and an error of 10 kJ/mol changes one 8-fold at 300 °C. The methods share their entropies, whose error can be tenfold too, and isn't in the spread.", "200 °C": {"log10_of_the_rate_per_s": {"ωB97M-V": -18.0, "PBE0-D3(BJ)": -15.4, "r²SCAN-D4": -14.7, "ωB97M(2)": -17.4, "CCSD(T)": -18.2}, "spread_across_methods_in_powers_of_ten": 3.5, "in_ωB97M-V": {"set_by": "the products' parting", "ΔH_kJ_per_mol": 343, "log10_of_the_prefactor_of_exp(−ΔH/RT)_per_s": 19.9}}, "300 °C": {"log10_of_the_rate_per_s": {"ωB97M-V": -11.4, "PBE0-D3(BJ)": -9.2, "r²SCAN-D4": -8.6, "ωB97M(2)": -10.8, "CCSD(T)": -11.5}, "spread_across_methods_in_powers_of_ten": 2.9, "in_ωB97M-V": {"set_by": "the products' parting", "ΔH_kJ_per_mol": 342, "log10_of_the_prefactor_of_exp(−ΔH/RT)_per_s": 19.8}}, "400 °C": {"log10_of_the_rate_per_s": {"ωB97M-V": -6.7, "PBE0-D3(BJ)": -4.8, "r²SCAN-D4": -4.4, "ωB97M(2)": -6.3, "CCSD(T)": -6.8}, "spread_across_methods_in_powers_of_ten": 2.5, "in_ωB97M-V": {"set_by": "the products' parting", "ΔH_kJ_per_mol": 341, "log10_of_the_prefactor_of_exp(−ΔH/RT)_per_s": 19.7}}}, "species": [{"species": "LaCp2(NMe2)", "name": "bis(cyclopentadienyl)(dimethylamido)lanthanum", "formula": "C12H16LaN", "spin": "singlet", "starts_relaxed": {"by the learned potential": 32, "by DFT, until clearly higher": 2}, "in_PBE0-D3(BJ)": {"bonds_to_the_centre": [{"ligand": "Cp", "count": 1, "binds": "by 5 of its 5 possible donor atoms", "distances_Å": {"La–C": [2.778, 2.792, 2.798, 2.814, 2.823]}, "sum_of_those_bonds'_orders": 1.08, "ligand's_intrinsic_charge_e": -0.38}, {"ligand": "Cp", "count": 1, "binds": "by 5 of its 5 possible donor atoms", "distances_Å": {"La–C": [2.811, 2.819, 2.839, 2.853, 2.861]}, "sum_of_those_bonds'_orders": 0.98, "ligand's_intrinsic_charge_e": -0.43}, {"ligand": "NMe2", "count": 1, "distances_Å": {"La–N": 2.261}, "bond_order": 0.98, "relaxed_force_constant_N_per_m": 186, "ligand's_intrinsic_charge_e": -0.32}], "angles_degrees": {"Cp–La–Cp": [127], "Cp–La–N": [105, 119]}, "centre's_charge_e": {"intrinsic": 1.13, "Bader": 1.91}, "dipole_moment_D": 2.04, "highest_filled_level_eV": -5.61, "orbital_gap_eV": 4.4, "zero_point_energy_kJ_per_mol": 648.4, "entropy_at_298_K_J_per_mol_K": 526, "strongest_harmonic_infrared_bands_[cm⁻¹,km/mol]": [[781, 314], [787, 126], [962, 120], [2944, 193], [2966, 119]], "atoms_Å": "La 0.000 0.000 0.000; C 2.107 1.781 -0.427; C 1.065 2.300 -1.224; C 0.847 1.410 -2.294; C 1.749 0.339 -2.157; C 2.528 0.567 -1.002; H 2.522 2.241 0.459; H 0.548 3.236 -1.062; H 0.113 1.526 -3.078; H 1.838 -0.507 -2.824; H 3.323 -0.067 -0.635; C -0.663 -1.141 2.514; C -0.073 -2.185 1.780; C 1.297 -1.888 1.629; C 1.558 -0.672 2.294; C 0.348 -0.204 2.832; H -1.698 -1.087 2.824; H -0.579 -3.061 1.399; H 2.029 -2.508 1.130; H 2.519 -0.186 2.372; H 0.219 0.693 3.422; C -1.507 -1.311 -2.861; N -1.423 -0.961 -1.471; C -2.590 -1.399 -0.753; H -2.388 -0.863 -3.349; H -1.587 -2.400 -3.013; H -0.622 -0.968 -3.399; H -2.528 -1.133 0.316; H -3.519 -0.940 -1.130; H -2.735 -2.492 -0.784"}}, {"species": "LaCp2", "name": "bis(cyclopentadienyl)lanthanum", "formula": "C10H10La", "spin": "doublet", "⟨S²⟩_in_ωB97M-V": 0.751, "starts_relaxed": {"by the learned potential": 32, "by DFT, until clearly higher": 2}, "in_PBE0-D3(BJ)": {"bonds_to_the_centre": [{"ligand": "Cp", "count": 1, "binds": "by 5 of its 5 possible donor atoms", "distances_Å": {"La–C": [2.745, 2.759, 2.76, 2.773, 2.783]}, "sum_of_those_bonds'_orders": 1.26, "ligand's_intrinsic_charge_e": -0.35}, {"ligand": "Cp", "count": 1, "binds": "by 5 of its 5 possible donor atoms", "distances_Å": {"La–C": [2.728, 2.752, 2.758, 2.793, 2.802]}, "sum_of_those_bonds'_orders": 1.25, "ligand's_intrinsic_charge_e": -0.35}], "angles_degrees": {"Cp–La–Cp": [129]}, "centre's_charge_e": {"intrinsic": 0.71, "Bader": 1.33}, "centre's_intrinsic_spin_population": 0.95, "dipole_moment_D": 2.79, "highest_filled_level_eV": -3.16, "orbital_gap_eV": 1.9, "zero_point_energy_kJ_per_mol": 436.6, "entropy_at_298_K_J_per_mol_K": 441, "strongest_harmonic_infrared_bands_[cm⁻¹,km/mol]": [[261, 32], [764, 126], [778, 149], [796, 33], [1033, 91]], "atoms_Å": "La 0.000 0.000 0.000; C 1.328 -2.401 0.289; C 1.629 -1.962 -1.016; C 0.455 -2.049 -1.793; C -0.576 -2.543 -0.972; C -0.040 -2.754 0.316; H 2.026 -2.481 1.109; H 2.596 -1.629 -1.365; H 0.362 -1.790 -2.837; H -1.592 -2.738 -1.283; H -0.574 -3.156 1.167; C 0.038 2.046 -1.839; C -0.129 2.722 -0.611; C 1.061 2.590 0.130; C 1.968 1.827 -0.629; C 1.338 1.495 -1.848; H -0.683 1.994 -2.641; H -1.011 3.268 -0.305; H 1.253 3.006 1.110; H 2.974 1.563 -0.339; H 1.782 0.935 -2.658"}}, {"species": "NMe2", "name": "dimethylaminyl radical", "formula": "C2H6N", "smiles": "C[N]C", "spin": "doublet", "⟨S²⟩_in_ωB97M-V": 0.754}], "notes_on_the_results": {"doubts": ["CCSD(T) is unsure for LaCp2, whose T1 diagnostic is 0.070."]}, "run_times": ["search over shapes, conformers and spins, with the learned potential OrbMol-v2, 3 runs (9 to 30 atoms): 11 to 346 s each on 4 vCPUs (AMD EPYC).", "PBE0-D3(BJ) relaxations and vibrations, in the DFT code, 2 runs (21 to 30 atoms): 525 to 741 s each on 16 vCPUs (AMD EPYC).", "single points in four functionals, with PBE0's charges and bond orders, in the DFT code, 2 runs (21 to 30 atoms): 313 to 377 s each on 16 vCPUs (AMD EPYC).", "PBE0-D3(BJ) relaxations and vibrations, in the DFT code (9 atoms): 16 s on 4 vCPUs (AMD EPYC).", "single points in four functionals, with PBE0's charges and bond orders, in the DFT code (9 atoms): 31 s on 4 vCPUs (AMD EPYC).", "PBE0 single points without and with spin–orbit coupling, in the DFT code (30 atoms): 35 s on 16 vCPUs (AMD EPYC).", "CCSD(T) in a triple-zeta basis, and MP2 in a quadruple-zeta one, in the DFT code (30 atoms): 95 s on one H200.", "PBE0 single points without and with spin–orbit coupling, in the DFT code (21 atoms): 123 s on 8 vCPUs (AMD EPYC).", "CCSD(T) in a triple-zeta basis, and MP2 in a quadruple-zeta one, in the DFT code (21 atoms): 235 s on one H100.", "PBE0 single points without and with spin–orbit coupling, in the DFT code (9 atoms): 23 s on 4 vCPUs (AMD EPYC).", "CCSD(T) in a triple-zeta basis, and MP2 in a quadruple-zeta one, in the DFT code (9 atoms): 28 s on 8 vCPUs (AMD EPYC).", "PBE0-D3(BJ) single points of the two unrelaxed fragments, in the DFT code (21 atoms): 92 s on 8 vCPUs (AMD EPYC)."]}